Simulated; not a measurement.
{"formula": "BiInO4", "space_group": "P2/c", "property": "band gap under pressure", "method": {"name": "r²SCAN, from cells of slightly less and more volume with the shape and atoms relaxed, at 0 K", "program": "dft", "known_error": "In our tests of r²SCAN on nine mostly stiff crystals without moments, the gap's dE/d ln V was on average 1.0 eV from the measured one and its dE/dP 7 meV per GPa, though a soft crystal's error per GPa can be many times that."}, "notes": ["The slopes leave out spin–orbit coupling, which can change them.", "The remaining notes are on the crystal's structure and ground state.", "The gap of an oxide of Zn, Cd, In or tetravalent Sn in r²SCAN is often half the real one."], "structure": {"cell": {"a": 4.947, "b": 5.876, "c": 5.395, "beta": 91.66}, "sites": [["Bi", "2e", 0, 0.1746, 0.25], ["In", "2f", 0.5, 0.6725, 0.25], ["O", "4g", 0.2277, 0.0991, 0.9301], ["O", "4g", 0.2663, 0.3965, 0.4183]], "relaxed_in": "r²SCAN", "starting_structure": "a calculated one from the Open Quantum Materials Database"}, "values": {"gap_slope_with_pressure_meV_per_GPa": 41.5, "gap_slope_with_log_volume_eV": -6.02, "least_direct_gap_slope_with_log_volume_eV": -5.9, "hydrostatic_bulk_modulus_GPa": 145}, "ground_state": {"method": "r²SCAN", "program": "dft", "energy_above_hull_meV_per_atom": 28, "band_gap_eV": 0.23, "band_gap_with_spin_orbit_eV": 0.26, "magnetic_order": "none"}, "notes_on_the_results": {"notes": ["With 1% less and more volume (steps of 0.01 in ln V), and the shape and atoms relaxed, the pressure changes by +1.48 and −1.43 GPa, which is a bulk modulus of 145 GPa. Each 1% of volume changes a by 0.21%, b by 0.46% and c by 0.33%, and the angles too.", "The r²SCAN gap changes by +60 meV when squeezed and by −60 meV when stretched, so dE/d ln V is −6.02 eV and dE/dP is 41.5 meV per GPa.", "The least direct gap changes by +59 meV when squeezed and by −59 meV when stretched, so its dE/d ln V is −5.90 eV and its dE/dP is 40.7 meV per GPa."]}, "run_times": {"this_property": ["r²SCAN relaxation in a fixed cell, 7 runs (12 atoms, 240 k-points): from 9 s (3 steps) to 18 s (4 steps) on 16 vCPUs (AMD EPYC), summing to 1.7 min.", "r²SCAN single point with band energies, 3 runs (12 atoms, 144 k-points, bands at 241 k-points): 7 to 18 s each on 16 vCPUs (AMD EPYC), summing to 35 s.", "Together these used 36 vCPU-minutes."]}}